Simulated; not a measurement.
{"material": "amorphous SiO₂/largely crystalline HfO₂ with an oxide layer of 75% La and 25% Ga", "family": "dipole layers between amorphous silica and largely crystalline hafnia", "design": {"dopant": "La", "codopant": "Ga", "share": 25}, "added_cations_1e14_per_cm2": {"Ga": 1.81, "La": 5.44}, "method": "Learned potentials made this structure. NEP89 quenched the two films, and PET-MAD relaxed them, and then, with every mass set to 25 u, melted the middle of the stack at 5000 K, held it at 3200 K for 4.5 ps, cooled it to 1400 K in 9 ps and then to 100 K, and relaxed it. r²SCAN at 500 eV (PAW, Γ point, dipole correction) then relaxed it for up to 12 steps, towards 0.12 eV/Å. Atoms tagged 0 stayed where the potentials put them, and those tagged 2 moved as one body. The undoped stacks' and crystalline oxides' values were calculated beforehand in the DFT code, with the same PAW files. A threshold shift is the vacuum step of a blank, which is the same stack with a layer of HfO₂, less this stack's.", "check_against_measurements": "This method missed its check: for six elements, differences between mean shifts were 0.32 V off, where 0.25 was allowed and predicting no change gives 0.44. That supports a large change's direction, and not its size. The other quantities are unchecked. No measured shift was compared for Ga.", "limits": "There is no silicon channel, gate metal or fixed charge, and the layer was put at the interface by hand. The potentials have no explicit long-range electrostatics. PET-MAD's energies favour large dipoles more than r²SCAN's do, so it probably exaggerates differences between layers. The slab's free faces can set its gap. The melt's height is fixed by an assumed volume for each oxide, which the added thickness mostly repeats.", "note": "This is one small glass. Its step scatters from glass to glass by 0.6 to 1.2 V, depending on the layer, so only the mean of many is a prediction. A state's shares are as the DFT code divides it among the atoms, and another division would give other shares.", "zero_of_the_shifts": "The blank only adds HfO₂ to HfO₂, which should shift nothing, yet its vacuum step lies 0.26 ± 0.05 V from that of the stack with no layer, for an unknown cause. So the zero of these shifts is unsure by about that much, and those from the blank were mostly more negative than the measured ones.", "threshold_shift_of_all_cells_V": {"mean": -0.557, "standard_error": 0.062, "cells": 128, "mean_from_the_stack_with_no_layer": -0.292}, "r2SCAN": {"vacuum_step_hafnia_less_silica_eV": -0.755, "slab_gap_eV": 3.802, "highest_filled_state_shares": {"Si": 0.01, "O": 0.95, "Hf": 0.02, "La": 0.02, "Ga": 0.0}, "lowest_empty_state_shares": {"Si": 0.0, "O": 0.39, "Hf": 0.61, "La": 0.0, "Ga": 0.0}, "threshold_shift_V": -1.22, "largest_force_left_eV_per_angstrom": 0.296, "dopants": {"Ga": {"effective_coordination_number": 3.87, "oxygen_bond_angstrom": 1.824, "share_of_its_oxygens_on_Si": 0.62, "share_of_its_oxygens_on_Hf": 0.5}, "La": {"effective_coordination_number": 5.2, "oxygen_bond_angstrom": 2.432, "share_of_its_oxygens_on_Si": 0.69, "share_of_its_oxygens_on_Hf": 0.38}}, "Si_O_Si_bridges": 37, "oxygens_on_one_Si": 23, "O_O_bonds": 0}, "structure_from_the_learned_potentials": {"cell_angstrom": [10.5, 10.5, 29.0], "elements": "Si Si O O O Si O Si Si O O Si O O Si O O O O O O Si O O Si Si Si Si O O O Si O O O O Si O Si O O O O O Si O O O Si O O Si O Si O O Si O O O Si O Si O O O O O Si O Si O O O O Hf O Hf O Hf O O Hf O Hf Hf O O Hf O O O Hf O Hf O Hf O O O Hf O Hf O Hf Hf O Hf O O O O O O O O O O O O Hf O O O O Hf Hf O O Hf O O O Hf Hf Hf O Hf O O Hf O O O O O O La La O Ga O O O La O O Ga O La O La O La", "tags": "01101100010001111011011010111101100111011111110010010011101000001100010021211111222212222112121221111122111221211121212122121212122221222111221111111111111111111111", "positions_angstrom": [[5.265, 9.789, 6.074], [7.567, 5.768, 9.139], [4.668, 6.702, 11.74], [4.364, 3.748, 6.479], [8.667, 5.246, 10.24], [1.188, 5.95, 12.036], [2.082, 4.79, 7.129], [4.171, 7.804, 8.087], [0.012, 1.104, 6.801], [3.121, 8.928, 11.987], [4.382, 6.175, 7.807], [0.307, 8.926, 5.809], [2.952, 1.602, 7.284], [7.332, 3.116, 12.405], [9.836, 8.266, 11.205], [0.518, 9.965, 18.651], [7.14, 6.308, 12.514], [5.263, 8.869, 7.451], [9.519, 2.835, 10.717], [8.218, 0.714, 11.716], [6.665, 4.502, 8.6], [3.487, 7.594, 11.121], [1.776, 2.951, 9.038], [0.81, 10.486, 5.912], [1.682, 1.39, 14.081], [8.231, 9.89, 6.046], [1.82, 8.791, 18.878], [6.242, 7.165, 11.514], [10.261, 6.811, 11.977], [1.881, 0.686, 12.592], [0.596, 0.721, 8.299], [7.486, 7.731, 15.998], [9.734, 4.758, 13.906], [3.448, 6.298, 5.438], [4.139, 8.991, 5.148], [8.728, 8.656, 12.255], [1.666, 9.558, 12.408], [7.072, 2.271, 10.012], [2.056, 1.378, 8.617], [4.902, 3.419, 13.573], [9.372, 8.143, 9.65], [2.07, 2.944, 13.808], [6.62, 6.8, 9.94], [7.925, 7.42, 17.569], [9.978, 4.292, 10.19], [5.148, 1.448, 12.04], [1.498, 8.148, 5.018], [10.365, 4.466, 8.606], [8.115, 2.228, 11.28], [6.758, 9.815, 5.388], [2.825, 8.132, 7.229], [5.962, 3.374, 9.508], [8.307, 6.558, 7.899], [2.994, 7.885, 5.621], [3.993, 8.182, 9.644], [2.987, 0.85, 9.824], [6.039, 2.362, 13.136], [8.932, 0.849, 6.438], [0.635, 9.251, 11.182], [9.318, 9.075, 5.12], [3.603, 5.219, 6.699], [0.397, 2.699, 6.69], [4.455, 2.186, 7.085], [5.073, 0.924, 6.248], [4.861, 3.886, 10.515], [0.755, 4.602, 11.177], [5.297, 2.321, 8.484], [10.45, 8.149, 7.228], [1.056, 3.74, 7.799], [6.136, 8.778, 11.55], [9.045, 8.014, 8.057], [8.076, 9.159, 7.479], [2.053, 5.826, 23.922], [3.742, 4.462, 18.38], [9.049, 5.826, 23.919], [9.237, 8.801, 18.416], [1.649, 3.751, 16.375], [3.855, 5.901, 19.84], [5.212, 3.025, 16.567], [7.303, 0.717, 19.835], [9.042, 3.017, 23.978], [2.048, 0.576, 23.928], [0.3, 1.868, 23.556], [0.304, 0.614, 21.972], [9.016, 3.355, 18.456], [9.055, 9.705, 22.459], [9.054, 0.578, 23.93], [0.299, 3.341, 22.17], [3.801, 7.116, 23.554], [2.392, 9.038, 17.303], [7.264, 2.161, 18.256], [5.55, 8.266, 23.981], [7.242, 6.158, 19.586], [5.546, 0.576, 23.915], [0.009, 3.462, 15.162], [7.308, 0.609, 21.972], [2.052, 4.454, 22.451], [8.906, 7.254, 19.884], [1.993, 4.947, 20.235], [9.095, 3.221, 16.424], [5.675, 3.533, 18.398], [5.504, 10.1, 20.302], [9.046, 4.452, 22.452], [7.287, 5.862, 21.972], [0.066, 5.967, 19.904], [3.82, 0.856, 19.922], [10.031, 8.78, 16.569], [5.544, 4.456, 22.455], [2.053, 3.018, 23.979], [0.68, 7.584, 18.865], [2.051, 8.268, 23.98], [0.089, 1.5, 14.489], [2.048, 2.076, 20.172], [5.602, 4.836, 20.307], [7.305, 8.587, 22.169], [8.989, 2.002, 20.054], [5.546, 5.824, 23.933], [5.47, 6.892, 18.837], [3.789, 0.607, 21.967], [7.691, 10.122, 18.214], [5.552, 9.698, 22.451], [5.543, 3.016, 23.979], [3.129, 7.635, 19.116], [3.802, 8.583, 22.162], [5.929, 7.219, 15.988], [3.796, 1.867, 23.548], [1.872, 3.397, 18.468], [3.798, 3.33, 22.154], [7.45, 9.302, 15.495], [7.3, 7.116, 23.556], [0.304, 8.587, 22.159], [0.305, 5.864, 21.967], [7.293, 3.336, 22.16], [0.244, 0.963, 19.912], [0.304, 7.12, 23.55], [2.052, 9.704, 22.453], [3.805, 5.86, 21.97], [4.438, 7.802, 17.219], [0.259, 2.182, 18.278], [7.343, 4.718, 18.239], [7.296, 1.87, 23.55], [9.056, 8.266, 23.982], [3.16, 1.474, 18.031], [9.051, 9.981, 20.354], [0.983, 9.042, 13.765], [8.594, 7.028, 14.996], [1.861, 5.82, 13.46], [6.506, 0.817, 16.402], [8.78, 10.241, 13.788], [5.349, 2.113, 19.81], [8.664, 6.136, 13.412], [4.753, 9.813, 16.865], [2.304, 9.771, 20.204], [2.166, 6.698, 10.939], [3.676, 4.427, 15.274], [2.634, 0.648, 15.118], [0.201, 4.714, 18.373], [3.103, 0.182, 16.763], [8.957, 4.707, 20.277], [5.556, 0.01, 10.399], [3.205, 6.667, 16.192], [0.972, 7.558, 15.569], [6.746, 1.355, 14.193], [3.183, 2.834, 11.57]]}, "structure_after_r2SCAN": {"cell_angstrom": [10.5, 10.5, 29.0], "elements": "Si Si O O O Si O Si Si O O Si O O Si O O O O O O Si O O Si Si Si Si O O O Si O O O O Si O Si O O O O O Si O O O Si O O Si O Si O O Si O O O Si O Si O O O O O Si O Si O O O O Hf O Hf O Hf O O Hf O Hf Hf O O Hf O O O Hf O Hf O Hf O O O Hf O Hf O Hf Hf O Hf O O O O O O O O O O O O Hf O O O O Hf Hf O O Hf O O O Hf Hf Hf O Hf O O Hf O O O O O O La La O Ga O O O La O O Ga O La O La O La", "tags": "01101100010001111011011010111101100111011111110010010011101000001100010021211111222212222112121221111122111221211121212122121212122221222111221111111111111111111111", "positions_angstrom": [[5.265, 9.789, 6.074], [7.521, 5.793, 9.126], [4.526, 6.907, 11.703], [4.364, 3.748, 6.479], [8.622, 5.282, 10.221], [1.228, 6.076, 11.711], [2.082, 4.79, 7.129], [4.171, 7.804, 8.087], [0.012, 1.104, 6.801], [2.84, 9.029, 11.905], [4.382, 6.175, 7.807], [0.307, 8.926, 5.809], [2.952, 1.602, 7.284], [7.262, 3.258, 12.27], [9.733, 8.359, 11.196], [-0.151, 10.584, 18.359], [6.937, 6.324, 12.402], [5.263, 8.869, 7.451], [9.487, 2.872, 10.727], [8.204, 0.769, 11.818], [6.665, 4.502, 8.6], [3.347, 7.752, 11.022], [1.786, 2.952, 9.029], [0.81, 10.486, 5.912], [1.312, 1.786, 13.85], [8.231, 9.89, 6.046], [1.133, 9.409, 18.611], [6.106, 7.245, 11.402], [10.37, 6.922, 11.609], [1.621, 0.902, 12.475], [0.596, 0.721, 8.299], [6.683, 8.169, 15.858], [9.709, 5.692, 14.035], [3.448, 6.298, 5.438], [4.139, 8.991, 5.148], [8.734, 8.464, 12.49], [1.432, 9.758, 12.388], [7.07, 2.242, 9.98], [2.056, 1.378, 8.617], [4.713, 3.612, 13.391], [9.186, 8.285, 9.661], [1.735, 3.308, 13.501], [6.5, 6.816, 9.846], [7.149, 8.045, 17.451], [9.923, 4.322, 10.166], [5.098, 1.561, 11.974], [1.498, 8.148, 5.018], [10.365, 4.466, 8.606], [8.085, 2.248, 11.276], [6.758, 9.815, 5.388], [2.825, 8.132, 7.229], [5.97, 3.376, 9.502], [8.307, 6.558, 7.899], [2.994, 7.885, 5.621], [3.989, 8.337, 9.6], [2.998, 0.856, 9.809], [5.913, 2.604, 12.995], [8.932, 0.849, 6.438], [0.369, 9.506, 11.18], [9.318, 9.075, 5.12], [3.603, 5.219, 6.699], [0.397, 2.699, 6.69], [4.455, 2.186, 7.085], [5.073, 0.924, 6.248], [4.863, 3.946, 10.463], [0.745, 4.636, 11.082], [5.297, 2.321, 8.484], [10.45, 8.149, 7.228], [1.056, 3.74, 7.799], [6.17, 8.859, 11.423], [9.045, 8.014, 8.057], [8.076, 9.159, 7.479], [1.408, 6.549, 23.642], [3.131, 5.05, 18.173], [8.404, 6.549, 23.638], [8.551, 9.458, 18.143], [1.17, 4.28, 16.098], [3.216, 6.513, 19.596], [4.608, 3.632, 16.331], [6.678, 1.422, 19.55], [8.397, 3.739, 23.698], [1.402, 1.298, 23.648], [-0.345, 2.59, 23.276], [-0.342, 1.337, 21.692], [8.407, 4.01, 18.12], [8.41, 10.428, 22.178], [8.408, 1.3, 23.65], [-0.346, 4.063, 21.89], [3.156, 7.839, 23.274], [1.708, 9.587, 17.044], [6.662, 2.819, 17.942], [4.905, 8.988, 23.701], [6.623, 6.836, 19.29], [4.901, 1.298, 23.634], [-0.392, 3.954, 14.921], [6.663, 1.331, 21.692], [1.406, 5.176, 22.171], [8.292, 7.936, 19.638], [1.333, 5.6, 19.977], [8.624, 3.845, 16.105], [5.079, 4.186, 18.132], [4.874, 10.769, 20.037], [8.401, 5.174, 22.172], [6.642, 6.585, 21.692], [-0.567, 6.617, 19.615], [3.206, 1.494, 19.643], [9.285, 9.414, 16.225], [4.898, 5.178, 22.175], [1.408, 3.741, 23.699], [-0.007, 8.196, 18.471], [1.406, 8.991, 23.7], [-0.265, 1.914, 14.282], [1.427, 2.737, 19.896], [4.993, 5.492, 20.037], [6.66, 9.309, 21.889], [8.376, 2.688, 19.75], [4.901, 6.546, 23.653], [4.773, 7.523, 18.613], [3.144, 1.329, 21.687], [7.048, 10.796, 17.936], [4.906, 10.42, 22.171], [4.898, 3.739, 23.699], [2.408, 8.239, 18.919], [3.157, 9.305, 21.881], [5.157, 7.593, 15.82], [3.15, 2.589, 23.268], [1.276, 4.034, 18.201], [3.153, 4.053, 21.874], [6.64, 9.713, 15.323], [6.655, 7.838, 23.276], [-0.342, 9.309, 21.879], [-0.34, 6.586, 21.687], [6.648, 4.059, 21.88], [-0.377, 1.616, 19.616], [-0.342, 7.842, 23.27], [1.407, 10.427, 22.173], [3.16, 6.582, 21.69], [3.702, 8.327, 17.022], [-0.342, 2.822, 17.996], [6.734, 5.377, 17.946], [6.651, 2.592, 23.27], [8.411, 8.989, 23.702], [2.533, 2.059, 17.774], [8.408, 10.671, 20.065], [0.796, 9.254, 13.774], [7.827, 7.404, 15.004], [2.026, 6.002, 13.067], [5.74, 1.364, 16.177], [8.473, 10.394, 14.016], [4.745, 2.748, 19.518], [8.352, 6.762, 13.378], [4.104, 10.308, 16.793], [1.626, 10.431, 19.913], [2.175, 6.756, 10.547], [3.277, 4.977, 14.865], [2.336, 1.173, 14.904], [-0.396, 5.384, 18.047], [2.47, 0.702, 16.583], [8.332, 5.395, 19.975], [5.484, 0.106, 10.324], [2.465, 7.119, 16.066], [0.289, 7.826, 15.585], [6.637, 1.717, 14.149], [3.103, 2.954, 11.47]]}, "run_times": ["melt and quench of 2 cells with the learned potential PET-MAD, 64 runs (164 atoms): 2,234 to 7,259 s each on 4 vCPUs (AMD EPYC, Intel Xeon).", "r²SCAN relaxation, 128 runs (164 atoms): 120 to 1,363 s each on 16 vCPUs (AMD EPYC, Intel Xeon).", "HSE06 single point, 4 runs (164 atoms): 431 to 812 s each on 16 vCPUs (AMD EPYC, Intel Xeon)."]}